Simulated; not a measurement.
{"formula": "La8FeIn2", "space_group": "C2/m", "property": "orbital make-up of the electronic states", "method": {"name": "r²SCAN, with Löwdin's projections of the states", "program": "our DFT code", "known_error": "In our tests on 61 crystals, our DFT code and VASP agreed within 0.05 eV on a centre and 1 point on a share nine times in ten, but another choice of orbitals often changes a share by 10 to 60% of itself, and typically moves a centre by 0.1 eV, or by 0.3 for an early metal's d and 0.7 for a metal's p."}, "notes": ["Our DFT code projects the states on free atoms' orbitals, made orthogonal by Löwdin's method, and our own script averages over energy, so counts and shares are approximate.", "A shell's centre is the mean energy of the middle 80% of its filled states, over all its element's atoms, and its marks are the means around their 10% and 90% points. Its count includes its share of the bonds, so a formally empty shell has one too.", "Energies are from the Fermi level, and states are counted down to −12 eV, or −17 for La 5d, In 5s and In 5p. A shell may have gaps between its marks, so its centre is a mean and needn't be a level. Weight in a distant band can pull a mark far out, and the centre too.", "Densities of states are of both spins, and are converged to about 5%, except beside narrow peaks and in dips. Those at the Fermi level are averaged over about 0.1 eV, so beside a steep edge they take in its tail.", "The rest of the states lies in shells that aren't named, such as most elements' outer s, or in no orbital, as between the atoms. Most metals' empty p shells aren't projected on, so their neighbours' counts and shares take in part of that weight.", "The d shell of La is wide enough to take in part of the neighbours' states, so its weight in the filled states and at the Fermi level can be too high.", "The f shell of La is empty in the free atom, so its count is mixed in from other states, and its weight in the filled states and at the Fermi level depends much on the projection.", "These states are calculated without spin–orbit coupling, which would split In 5p.", "The remaining notes are on the crystal's structure and ground state.", "r²SCAN puts the magnetic metals Cr, Fe and Co too low in energy beside many of their compounds, so one that has been made can seem unstable, most of all where that element is among its competing phases.", "r²SCAN can give a metal moments that are too large, or that the real one lacks, and can choose the wrong order."], "values": {"filled_shells": {"La 5d": {"electrons_per_atom": 2.3, "centre_eV": -1.26, "lower_mark_eV": -3.3, "upper_mark_eV": -0.3}, "La 4f": {"electrons_per_atom": 0.1, "centre_eV": -0.9, "lower_mark_eV": -2.3, "upper_mark_eV": -0.2}, "Fe 3d": {"electrons_per_atom": 6.8, "centre_eV": -1.8, "lower_mark_eV": -2.7, "upper_mark_eV": -0.6}, "In 5s": {"electrons_per_atom": 1.2, "centre_eV": -5.32, "lower_mark_eV": -5.6, "upper_mark_eV": -4.6}, "In 5p": {"electrons_per_atom": 2.2, "centre_eV": -1.32, "lower_mark_eV": -2.1, "upper_mark_eV": -0.5}}, "states_at_the_fermi_level_per_eV_per_atom": 0.88, "mean_states_per_eV_per_atom_in_ranges_from_the_fermi_level": {"−1.5 to 0 eV": 1.19, "−0.3 to 0 eV": 0.86, "0 to 0.3 eV": 0.89, "0 to 1.5 eV": 1.35}, "shares_at_the_fermi_level_percent": {"La 5d": 71, "La 4f": 9, "Fe 3d": 6, "In 5p": 5, "the rest": 9}, "states_at_the_fermi_level_per_eV_per_atom_of_its_element": {"La 5d": 0.87, "La 4f": 0.11, "Fe 3d": 0.57, "In 5s": 0.015, "In 5p": 0.24}}, "structure": {"cell": {"a": 18.845, "b": 5.673, "c": 6.974, "beta": 111.43}, "sites": [["La", "4i", 0.0882, 0, 0.7896], ["La", "4i", 0.1461, 0, 0.3732], ["La", "4i", 0.2879, 0, 0.8189], ["La", "4i", 0.4985, 0, 0.7792], ["Fe", "2a", 0, 0, 0], ["In", "4i", 0.3256, 0, 0.3353]], "relaxed_in": "r²SCAN", "starting_structure": "a calculated one from the Alexandria database"}, "ground_state": {"method": "r²SCAN", "program": "our DFT code", "energy_above_hull_meV_per_atom": 62, "magnetic_order": "antiferromagnetic"}, "notes_on_the_results": {"notes": ["Within 1.5 eV of the Fermi level the density of states, per eV and atom and averaged over about 0.1 eV, is highest (2.45) at the upper end of that range. Within 1.5 eV of the Fermi level it is lowest (0.85) at −0.10 eV."]}, "run_times": {"this_property": ["Our DFT code, r²SCAN single point with density of states (22 atoms, 80 k-points, 576-point k-mesh for the density of states, spin-polarised): 8.3 min on 16 vCPUs (AMD EPYC)."]}}